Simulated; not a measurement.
{"material": "amorphous Zr₆₅Ti₂₂Bi₁₃ oxide", "nominal_atomic_percent": {"Bi": 4.43, "O": 65.93, "Ti": 7.5, "Zr": 22.15}, "how_its_cells_were_made": "The learned potential PET-MAD-S 1.6 cooled 6 melts of about 99 atoms (starting temperature 3500 to 4100 K) at 78 to 240 K/ps, with its pressure corrected to DFT's, to 45% of their starting temperature, and then to 300 K in a few ps. VASP, in r²SCAN+rVV10 without spin, then relaxed each glass's atoms and volume at 0 K. Springs kept the hot anions from pairing. So fast a quench leaves more disorder than a real glass has, and the composition may really crystallise or unmix.", "cell": "Number 1 of 6. One cell's values scatter about the glass's.", "atoms_in_the_cell": {"Bi": 4, "O": 66, "Ti": 8, "Zr": 22}, "structure": {"method": "A learned potential's quench, last relaxed in r²SCAN+rVV10 by our DFT code.", "cubic_cell_side_angstrom": 10.737, "positions_angstrom": {"Bi": [[8.68, 1.16, 6.53], [8.7, 7.42, 0.98], [8.0, 8.16, 8.46], [10.6, 5.88, 9.1]], "O": [[1.77, 0.63, 2.64], [7.93, 5.8, 6.5], [4.6, 4.51, 0.72], [10.16, 6.0, 2.59], [6.88, 8.16, 10.44], [1.15, 10.67, 5.31], [4.75, 1.54, 4.92], [3.93, 3.61, 8.59], [4.02, 2.17, 10.58], [7.07, 3.3, 0.23], [1.19, 3.5, 9.21], [6.66, 1.98, 3.03], [3.12, 5.86, 9.53], [2.01, 2.12, 4.76], [5.36, 8.34, 5.14], [7.01, 0.38, 0.09], [10.56, 7.85, 7.95], [0.25, 10.45, 7.86], [10.72, 2.47, 6.65], [9.63, 1.55, 9.61], [1.7, 0.54, 9.83], [1.66, 4.87, 3.63], [1.73, 7.91, 4.87], [3.74, 7.03, 7.1], [4.74, 0.0, 7.08], [3.92, 6.49, 4.15], [6.81, 6.37, 1.51], [9.35, 9.77, 5.95], [10.71, 10.36, 0.7], [0.4, 7.37, 10.63], [9.11, 1.93, 1.42], [4.24, 6.81, 1.65], [2.32, 4.73, 6.66], [10.69, 2.81, 3.48], [4.68, 0.72, 1.71], [4.42, 10.55, 9.67], [9.97, 4.33, 0.27], [3.61, 9.94, 4.16], [9.25, 0.98, 4.27], [7.5, 3.11, 5.64], [8.38, 9.9, 2.04], [1.97, 5.29, 1.03], [4.53, 3.56, 3.01], [10.72, 9.77, 3.37], [8.67, 6.43, 9.78], [2.72, 1.55, 7.53], [6.99, 10.36, 4.81], [8.68, 3.9, 8.65], [6.31, 2.38, 8.03], [7.75, 7.6, 3.76], [2.72, 9.42, 1.17], [7.42, 10.35, 7.57], [1.82, 2.79, 1.15], [5.11, 4.42, 6.39], [10.44, 5.21, 5.17], [6.41, 5.37, 4.11], [5.77, 8.43, 7.76], [9.06, 9.38, 9.92], [1.65, 7.39, 2.43], [8.53, 4.13, 3.21], [9.98, 7.61, 4.8], [2.18, 8.53, 9.33], [4.45, 8.01, 10.23], [2.72, 9.3, 6.68], [5.89, 5.54, 8.79], [5.7, 9.12, 2.38]], "Ti": [[8.58, 2.39, 3.11], [3.82, 5.16, 7.59], [8.79, 3.09, 10.28], [8.95, 0.11, 0.56], [0.53, 1.03, 3.92], [3.62, 7.81, 5.48], [6.16, 9.73, 6.5], [0.57, 6.55, 3.88]], "Zr": [[7.01, 4.33, 7.59], [0.73, 1.73, 8.45], [8.82, 9.38, 4.0], [5.79, 7.18, 3.27], [5.43, 0.13, 3.54], [5.68, 9.74, 0.4], [8.47, 5.78, 4.61], [0.35, 4.09, 1.92], [5.53, 2.71, 1.28], [1.92, 9.29, 3.09], [3.04, 0.61, 5.78], [3.89, 8.97, 8.39], [4.61, 1.65, 8.56], [0.39, 9.46, 9.64], [2.48, 7.39, 0.35], [5.53, 6.3, 10.63], [3.41, 5.18, 2.58], [5.76, 3.45, 4.72], [2.64, 0.8, 0.81], [2.8, 3.94, 10.3], [0.4, 8.92, 6.32], [1.04, 3.75, 5.49]]}}, "density": {"method": "The volume that VASP's r²SCAN+rVV10 gave after the learned potential's quench.", "known_error": "It was 4% from the measured density (root mean square) in 45 oxide glasses and dense films.", "g_per_cm3": 5.74}, "thermal_conductivity": {"method": "Calculated by the harmonic theory of Allen and Feldman, in r²SCAN+rVV10 without spin, by our plane-wave PAW DFT code. That relaxed the cell's atoms again at its volume, to 0.003 eV/Å, and found its force constants by perturbation theory, at 500 eV and Γ. They were interpolated to 4×4×4 wavevectors, with the long-ranged forces of the Born charges. A mode's diffusivity sums its couplings to the others by the heat flux, and we gave that sum's delta function a Gaussian's standard deviation of 1.1 meV, which is four spacings of the lower half of the modes. The modes have Bose–Einstein statistics, and the structure is frozen at every temperature. Anharmonicity, the long free paths of sound waves, any electrons' heat and a film's interfaces are left out.", "known_error": "It usually reads low, and it failed its check on films. For about 55 bulk oxide glasses at room temperature, it gave a median 0.8 of the measured value, and 0.65 to 1.1 for eight in ten. About a quarter of those were measured as diffusivities, which we multiplied by our own heat capacities. For 19 oxide and nitride films the median was 0.8 too, but that range was 0.5 to 1.6, and it predicted the changes between one laboratory's films no better than assuming none. In–Zn and In–Ga–Zn oxides read 0.45 to 0.75, and no oxide of Hf or Zr could be checked. Other temperatures are nearly unchecked, and the cold values can be much lower still, as Si₃N₄'s was at 100 K.", "at_300_k_w_per_m_k": 1.02, "along_x_y_and_z_at_300_k_w_per_m_k": [1.0, 1.03, 1.03], "by_temperature_w_per_m_k": {"100 K": 0.473, "150 K": 0.686, "200 K": 0.839, "250 K": 0.946, "300 K": 1.02, "400 K": 1.11, "500 K": 1.16, "600 K": 1.19}}, "dielectric_response": {"method": "Perturbation theory in r²SCAN+rVV10 by our DFT code, on a shifted 2×2×2 mesh, with the ions' part from the harmonic modes at Γ. One soft mode can dominate that part in a cell.", "known_error": "These weren't themselves checked against measurements. In 356 oxide cells both constants were a median 2% above those of a method in VASP, whose static constant erred by about 25% against measured oxides. That one was 1.6 to 1.8 times too high for five of nine films with much La or Zr, and only 0.4 to 0.6 of the four highest measured constants, those of Nb₂O₅, SrTa₂O₆, LaLuO₃ and a bismuth borate.", "electronic_dielectric_constant": 5.12, "static_dielectric_constant": 30.9, "mean_born_charges_e": {"Bi": 4.53, "O": -2.65, "Ti": 4.92, "Zr": 5.35}}, "notes_on_the_results": {"remarks": ["1 of the 6 melts showed Bragg peaks at first, and ended amorphous only when cooled again, faster."]}, "run_times": ["r²SCAN+rVV10 relaxation, perturbation theory with a field and Allen–Feldman sums in our DFT code (100 atoms): 604 s on 16 vCPUs (AMD EPYC)."]}